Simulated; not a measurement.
{"formula": "Ru4RhPt", "space_group": "C2/m", "property": "optical response and colour of a metal", "method": {"name": "r²SCAN", "program": "dft", "known_error": "In our tests on 21 metals, its reflectance near 633 nm missed the measured one by 4 percentage points in the median, but by 19 to 28 in copper, TiN and AuAl₂, and in an earlier test by 38 in VN."}, "notes": ["The spectrum is that of independent particles, without local fields or spin–orbit coupling. The free electrons' damping isn't calculated, but taken as 0.1 eV. The transitions between bands are smeared by 0.1 eV, and their lifetimes, which would smooth peaks and dips, are left out.", "A reflectance is a flat surface's at normal incidence, and the colour is that of its mirror reflection in daylight. They and ε are means over polarisations. The film is free-standing and has that mean ε, and the sunlight is AM1.5G. The sphere is far smaller than the wavelength, and a value for a range is a mean over photon energy.", "The lowest plasmon is taken as the first energy at which ε₁ rises through zero with an ε₂ under 2, or under 5 if that zero is sharp. The strongest peak of energy loss can lie far higher. Over 8 eV ε₁ often grazes zero, so the plasmon can be many eV wide, and another zero could have counted. Its energy hasn't been tested against measurement."], "structure": {"cell": {"a": 4.647, "b": 8.147, "c": 4.647, "beta": 109.15}, "sites": [["Ru", "4g", 0, 0.3246, 0], ["Ru", "4h", 0, 0.1724, 0.5], ["Rh", "2a", 0, 0, 0], ["Pt", "2d", 0, 0.5, 0.5]], "relaxed_in": "r²SCAN", "starting_structure": "a calculated one from the Alexandria database"}, "values": {"unscreened_plasma_energy_of_free_electrons_eV": 7.12, "least_unscreened_plasma_energy_over_polarisations_eV": 6.46, "polarisation_of_plasmon_and_onset": "in the direction in which the crystal conducts best", "lowest_plasmon_eV": 9.64, "interband_onset_eV": null, "reflectance_percent": {"450 nm": 78, "550 nm": 78, "633 nm": 78, "650 nm": 78}, "permittivity_at_633_nm": {"ε1": -32, "ε2": 48}, "interband_ε2": {"0.5 eV": 130, "0.75 eV": 138, "1 eV": 117, "1.25 eV": 79, "1.5 eV": 62, "2 eV": 46, "3 eV": 21, "5 eV": 4.4}, "plasmonic_quality_−ε1/ε2_at_633_nm": 0.66, "colour_CIELAB": {"L*": 91, "a*": 0, "b*": 0, "C*": 1}, "sunlight_absorbed_by_an_opaque_piece_percent": 20, "daylight_through_a_10_nm_film_percent": 7, "width_of_hyperbolic_range_eV": 0.0, "absorption_of_a_small_sphere_in_water_um2_per_um3": {"400 to 700 nm": 5.6, "700 to 1350 nm": 1.6}, "mean_interband_ε2_from_800_to_2500_nm": 105}, "ground_state": {"method": "r²SCAN", "program": "dft", "energy_above_hull_meV_per_atom": 53, "magnetic_order": "none"}, "notes_on_the_results": {"notes": ["The free electrons' plasma energy is 7.12 eV (8.1 at 53° from c, 6.7 along b and 6.5 at 34° from a). The plasmon is given for light polarised in the direction in which the crystal conducts best. With the transitions between bands, the lowest plasmon lies at 9.64 eV, where that polarisation's ε₁ rises through zero and ε₂, with the free electrons' part, is 1.7.", "For light polarised in the direction in which the crystal conducts best, the ε₂ of the transitions between bands is already over 1 at 0.3 eV, the lowest energy that is looked at, so no onset is given. A clear window, in which it stays under 1 just above the plasmon, is looked for only where the plasmon lies under 5 eV.", "The absorption of a small sphere of it in water has no strong, clear peak between 0.5 and 5 eV, but rises to 48 μm² per μm³ by 5 eV. The sphere's plasmon needs ε₁ near −3.5 and a small ε₂."]}, "run_times": {"this_property": ["r²SCAN single point with independent-particle optics (6 atoms, 768 k-points, 192-point k-mesh for the optics, 109 bands, k·p interpolation between the k-points): 2.4 min on 4 vCPUs (Intel Xeon)."]}}